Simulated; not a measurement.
{"formula": "Sc3Pt4Zn4", "space_group": "Immm", "property": "orbital make-up of the electronic states", "method": {"name": "r²SCAN, with Löwdin's projections of the states", "program": "our DFT code", "known_error": "In our tests on 61 crystals, our DFT code and VASP agreed within 0.05 eV on a centre and 1 point on a share nine times in ten, but another choice of orbitals often changes a share by 10 to 60% of itself, and typically moves a centre by 0.1 eV, or by 0.3 for an early metal's d and 0.7 for a metal's p."}, "notes": ["Our DFT code projects the states on free atoms' orbitals, made orthogonal by Löwdin's method, and our own script averages over energy, so counts and shares are approximate.", "A shell's centre is the mean energy of the middle 80% of its filled states, over all its element's atoms, and its marks are the means around their 10% and 90% points. Its count includes its share of the bonds, so a formally empty shell has one too.", "In our tests against measurement (in arXiv:1505.05245 and arXiv:2007.11150), r²SCAN put the d states of Zn and Cd 1.6 to 3.2 eV too high.", "Energies are from the Fermi level, and states are counted down to −12 eV, or −17 for Sc 3d and Zn 3d. A shell may have gaps between its marks, so its centre is a mean and needn't be a level. Weight in a distant band can pull a mark far out, and the centre too.", "Densities of states are of both spins, and are converged to about 5%, except beside narrow peaks and in dips. Those at the Fermi level are averaged over about 0.1 eV, so beside a steep edge they take in its tail.", "The d shell of Sc is wide enough to take in part of the neighbours' states, so its weight in the filled states and at the Fermi level can be too high.", "These states are calculated without spin–orbit coupling, which would split Pt 5d."], "caution": "Some of these results are doubtful; see the notes after them.", "values": {"filled_shells": {"Sc 3d": {"electrons_per_atom": 1.8, "centre_eV": -2.57, "lower_mark_eV": -5.4, "upper_mark_eV": -0.2}, "Pt 5d": {"electrons_per_atom": 9.2, "centre_eV": -3.55, "lower_mark_eV": -5.3, "upper_mark_eV": -2.3}, "Zn 3d": {"electrons_per_atom": 10.0, "centre_eV": -7.4, "lower_mark_eV": -7.7, "upper_mark_eV": -6.6}}, "states_at_the_fermi_level_per_eV_per_atom": 0.41, "mean_states_per_eV_per_atom_in_ranges_from_the_fermi_level": {"−1.5 to 0 eV": 0.36, "−0.3 to 0 eV": 0.47, "0 to 0.3 eV": 0.45, "0 to 1.5 eV": 0.62}, "shares_at_the_fermi_level_percent": {"Sc 3d": 46, "Pt 5d": 12, "Zn 3d": 1, "the rest": 41}, "states_at_the_fermi_level_per_eV_per_atom_of_its_element": {"Sc 3d": 0.7, "Pt 5d": 0.14, "Zn 3d": 0.008}}, "structure": {"cell": {"a": 3.666, "b": 7.468, "c": 13.9}, "sites": [["Sc", "2a", 0, 0, 0], ["Sc", "4j", 0.5, 0, 0.3823], ["Pt", "4h", 0, 0.1936, 0.5], ["Pt", "4i", 0, 0, 0.2294], ["Zn", "8l", 0, 0.2973, 0.3288]], "relaxed_in": "r²SCAN", "starting_structure": "a calculated one from the Alexandria database"}, "ground_state": {"method": "r²SCAN", "program": "our DFT code", "energy_above_hull_meV_per_atom": 92, "magnetic_order": "none"}, "notes_on_the_results": {"notes": ["Within 1.5 eV of the Fermi level the density of states, per eV and atom and averaged over about 0.1 eV, is highest (0.79) at +1.25 eV. Within 1.5 eV of the Fermi level it is lowest (0.26) at −1.35 eV.", "The rest of the states lies in shells that aren't named, such as most elements' outer s, or in no orbital, as between the atoms. At the Fermi level it is so large that the named shells are a poor description. Most metals' empty p shells aren't projected on, so their neighbours' counts and shares take in part of that weight."]}, "run_times": {"this_property": ["Our DFT code, r²SCAN single point with density of states (11 atoms, 10×10×10 k-mesh, 19×19×19 k-mesh for the density of states): 2.6 min on 16 vCPUs (Intel Xeon)."]}}